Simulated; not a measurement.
{"formula": "Cu2AsO4", "space_group": "I4_1/amd", "property": "band gap", "method": {"name": "HSE06, without phonons or spin–orbit coupling", "program": "dft", "known_error": "In our tests HSE06 and r²SCAN disagreed on which magnets are half-metals, as on Co₂MnSi and Co₂FeSi, and we have no test of one spin's gap against measurement."}, "notes": ["HSE06 exaggerates a metal's splitting of the spins, and can make a half-metal of one that really has no such gap, or no moments.", "The calculation keeps the crystal's symmetry, so it could miss a gap that needs orbitals or charges to order, or atoms to pair.", "The remaining notes are on the crystal's structure and ground state.", "r²SCAN binds monovalent Cu in oxides too weakly against divalent Cu and the metal, by about 0.1 eV for each Cu atom in our test against measurement. So it makes Cu₂O unstable against CuO and Cu, though the real one is stable.", "Without a U, r²SCAN can turn an insulating oxide or halide with moments into a metal.", "r²SCAN can give a metal moments that are too large, or that the real one lacks, and can choose the wrong order."], "caution": "The crystal's structure or ground state is in some doubt; see the notes after the results.", "values": {"band_gap_eV": 0.0, "gap_of_one_spin_eV": 2.42, "sizes_of_the_largest_moments_within_atomic_spheres_μB": {"Cu": 0.4}}, "structure": {"origin_choice": 2, "cell": {"a": 5.622, "c": 10.04}, "sites": [["Cu", "8c", 0, 0, 0], ["As", "4b", 0, 0.25, 0.375], ["O", "16h", 0, 0.0011, 0.7214]], "relaxed_in": "r²SCAN", "starting_structure": "a calculated one from the Open Quantum Materials Database"}, "ground_state": {"method": "r²SCAN", "program": "dft", "energy_above_hull_meV_per_atom": 50, "band_gap_eV": 0.0, "magnetic_order": "ferromagnetic", "kind_of_order_is_decided_in_this_method": false}, "notes_on_the_results": {"notes": ["It is a half-metal in HSE06: the majority spin has a gap of 2.42 eV, with the Fermi level about 2.1 eV above the gap's lower edge.", "In r²SCAN it is a half-metal too.", "The remaining notes are on the crystal's structure and ground state.", "Another structure of this formula, one built by analogy with a form of Cu₂PO₄, in space group P-1, lies 13 meV per atom below the crystal.", "The magnetic order is undecided, since the lowest states are too close to rank with confidence."]}, "run_times": {"this_property": ["HSE06 single point with band energies, 2 runs (14 atoms, 5×5×5 k-mesh, bands at 8 k-points, spin-polarised): 48 s to 2.1 min each on 16 vCPUs.", "PBEsol+U single point, 2 runs (14 atoms, 16 k-points, spin-polarised): 7 to 9 s each on 4 vCPUs (Intel Xeon).", "PBEsol+U search for the lowest filling of the orbitals (14 atoms, 16 k-points, spin-polarised, light settings): 8 s on 4 vCPUs (Intel Xeon).", "Together these used 47 vCPU-minutes."]}}